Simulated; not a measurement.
{"formula": "La8In2Al", "space_group": "C2/m", "property": "electric field gradients and quadrupole couplings", "method": {"name": "r²SCAN", "program": "dft", "known_error": "In our tests on 74 crystals, none a known magnet or with a U, 83 quadrupole couplings lay typically 10% from the measured ones, but small ones can be far off, and in four salts with nearly degenerate d orbitals Fe's Mössbauer splittings were mostly 1.6 to 3 times too large."}, "notes": ["The gradients are for atoms at rest. Vzz is the tensor's principal value of largest size. A coupling is the size of eQVzz/h, for the isotope's tabulated quadrupole moment Q (Stone, IAEA, INDC(NDS)-0833, 2021). A site's number counts its element's sites in the structure's order.", "Spin–orbit coupling is left out, which can move the gradients at and beside In. In our tests it moved some heavy elements' by next to nothing, and Bi's in Bi₂Se₃ by over half.", "The gradients are those of the magnetic state, whose order, uneven filling of the orbitals or slight distortion can give a site a gradient or an asymmetry that the structure's symmetry forbids. Where it makes a site's atoms differ, the largest is given. An NQR line leaves out the hyperfine field of that order, which would split it."], "caution": "Some of these results are doubtful; see the notes after them.", "structure": {"cell": {"a": 19.19, "b": 5.446, "c": 7.495, "beta": 111.47}, "sites": [["La", "4i", 0.0918, 0, 0.4498], ["La", "4i", 0.1546, 0, 0.9401], ["La", "4i", 0.2975, 0, 0.7179], ["La", "4i", 0.4972, 0, 0.2422], ["In", "4i", 0.3238, 0, 0.2962], ["Al", "2a", 0, 0, 0]], "relaxed_in": "r²SCAN", "starting_structure": "a calculated one from the Alexandria database"}, "values": {"sites": {"La1": {"Vzz_1e21_V_per_m2": -3.92, "asymmetry": 0.92, "isotope": "139La", "quadrupole_coupling_size_MHz": 19.5, "highest_NQR_line_MHz": 3.8}, "La2": {"Vzz_1e21_V_per_m2": -11.4, "asymmetry": 0.77, "isotope": "139La", "quadrupole_coupling_size_MHz": 56.8, "highest_NQR_line_MHz": 11.4}, "La3": {"Vzz_1e21_V_per_m2": 3.45, "asymmetry": 0.94, "isotope": "139La", "quadrupole_coupling_size_MHz": 17.2, "highest_NQR_line_MHz": 3.33}, "La4": {"Vzz_1e21_V_per_m2": -11.1, "asymmetry": 0.22, "isotope": "139La", "quadrupole_coupling_size_MHz": 55.4, "highest_NQR_line_MHz": 11.8}, "In": {"Vzz_1e21_V_per_m2": -6.23, "asymmetry": 0.59, "isotope": "115In", "quadrupole_coupling_size_MHz": 116, "highest_NQR_line_MHz": 18.8}, "Al": {"Vzz_1e21_V_per_m2": -1.44, "asymmetry": 0.87, "Vzz_axis": "along c", "isotope": "27Al", "quadrupole_coupling_size_MHz": 5.1, "highest_NQR_line_MHz": 1.38}}}, "ground_state": {"method": "r²SCAN", "program": "dft", "energy_above_hull_meV_per_atom": 44, "magnetic_order": "ferromagnetic", "kind_of_order_is_decided_in_this_method": false}, "notes_on_the_results": {"notes": ["By Löwdin's projections, Al's p orbital along the axis of Vzz holds 0.78 electrons, and the two across it 0.76 each on average. These counts move charge from anions to cations, so they compare only between sites with like neighbours, and to about 0.03 electron. In our tests an imbalance of under 0.2 electron followed the gradient poorly.", "At La1, La2, La3, La4 and In, a coarser mesh of k-points may change the gradient by up to a quarter, or by 0.04 × 10²¹ V/m² where it is small.", "Where the asymmetry is near 1, Vzz's sign and axis say little.", "The remaining notes are on the crystal's structure and ground state.", "The magnetic order is undecided, since the lowest states are too close to rank with confidence. DFT often gives a metal weak moments that the real one lacks, so this one's may not be real."]}, "run_times": {"this_property": ["r²SCAN single point with electric field gradients, 2 runs (11 atoms, spin-polarised): 66 s (243 k-points) and 2.1 min (560 k-points) on 16 vCPUs (AMD EPYC).", "r²SCAN single point (11 atoms, 243 k-points, spin-polarised): 96 s on 16 vCPUs (AMD EPYC).", "Together these used 77 vCPU-minutes."]}}